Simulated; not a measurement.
{"formula": "La6Ru2Pd", "space_group": "C2/m", "property": "plasma frequency and Fermi velocity", "method": {"name": "r²SCAN", "program": "The DFT code and BoltzTraP2 26.3.1", "known_error": "In our tests on 28 metals, its plasma frequencies missed the measured ones by 13% in the median and were mostly too high, most of all in the magnets Fe and FeSn, at 1.7 and 2.6 times the measured."}, "notes": ["BoltzTraP2 interpolated the bands from 4236 irreducible k-points. The sums over the Fermi surface are at 300 K, without spin–orbit coupling. The plasma frequency is Drude's, unscreened. All electrons are taken to have one mean free path λ, which isn't calculated. Correlations that make electrons heavier are left out."], "structure": {"cell": {"a": 12.039, "b": 4.336, "c": 11.413, "beta": 107.8}, "sites": [["La", "4i", 0.0082, 0, 0.2603], ["La", "4i", 0.325, 0, 0.9033], ["La", "4i", 0.3324, 0, 0.4166], ["Ru", "4i", 0.3281, 0, 0.6757], ["Pd", "2a", 0, 0, 0]], "relaxed_in": "r²SCAN", "starting_structure": "a calculated one from the Alexandria database"}, "values": {"plasma_frequency_eV": 3.36, "rms_fermi_velocity_1e5_m_per_s": 3.84, "resistivity_times_mean_free_path_1e-16_ohm_m2": 17.5, "lowest_plasma_frequency_eV": 2.79, "highest_plasma_frequency_eV": 3.77, "resistivity_times_mean_free_path_along_best_axis_1e-16_ohm_m2": 14.0, "resistivity_times_mean_free_path_along_worst_axis_1e-16_ohm_m2": 25.1}, "ground_state": {"method": "r²SCAN", "program": "dft", "energy_above_hull_meV_per_atom": 47, "magnetic_order": "none", "kind_of_order_is_decided_in_this_method": false}, "notes_on_the_results": {"notes": ["The plasma frequency is 3.77 eV along b, 3.46 at 13° from [101] and 2.79 at 10° from [10−1], with a root mean square of 3.36. On their own k-mesh, these sums have 0.93 states per eV and atom at the Fermi level.", "The resistivity times λ is 14.0 × 10⁻¹⁶ Ω m² along b, 16.7 at 15° from [101] and 25.1 at 11° from [10−1], with a harmonic mean of 17.5."]}, "run_times": {"this_property": ["r²SCAN single point with band energies, 12 runs (9 atoms, 180 k-points): from 16 s (bands at 82 k-points) to 76 s (bands at 1,412 k-points) on 16 vCPUs (AMD EPYC), summing to 7.6 min.", "BoltzTraP2, band interpolation and Boltzmann transport, 4 runs (9 atoms, 7 bands): from 3 s (82 irreducible k-points) to 10 s (1,504 irreducible k-points) on 4 vCPUs (AMD EPYC), summing to 21 s.", "BoltzTraP2, band interpolation and Boltzmann transport (9 atoms, 7 bands, 4,236 irreducible k-points): 1.7 min on 32 vCPUs (AMD EPYC).", "Together these used 3.0 vCPU-hours."]}}